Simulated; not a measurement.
{"formula": "MnNi5Sb", "space_group": "P4/mmm", "property": "orbital make-up of the electronic states", "method": {"name": "r²SCAN, with Löwdin's projections of the states", "program": "our DFT code", "known_error": "In our tests on 61 crystals, our DFT code and VASP agreed within 0.05 eV on a centre and 1 point on a share nine times in ten, but another choice of orbitals often changes a share by 10 to 60% of itself, and typically moves a centre by 0.1 eV, or by 0.3 for an early metal's d and 0.7 for a metal's p."}, "notes": ["Our DFT code projects the states on free atoms' orbitals, made orthogonal by Löwdin's method, and our own script averages over energy, so counts and shares are approximate.", "A shell's centre is the mean energy of the middle 80% of its filled states, over all its element's atoms, and its marks are the means around their 10% and 90% points. Its count includes its share of the bonds, so a formally empty shell has one too.", "Energies are from the Fermi level, and states are counted down to −12 eV, or −17 for Sb 5s and Sb 5p. A shell may have gaps between its marks, so its centre is a mean and needn't be a level. Weight in a distant band can pull a mark far out, and the centre too.", "Densities of states are of both spins, and are converged to about 5%, except beside narrow peaks and in dips. Those at the Fermi level are averaged over about 0.1 eV, so beside a steep edge they take in its tail.", "The rest of the states lies in shells that aren't named, such as most elements' outer s, or in no orbital, as between the atoms. Most metals' empty p shells aren't projected on, so their neighbours' counts and shares take in part of that weight.", "These states are calculated without spin–orbit coupling, which would split Sb 5p.", "The remaining notes are on the crystal's structure and ground state.", "r²SCAN can give a metal moments that are too large, or that the real one lacks, and can choose the wrong order."], "structure": {"cell": {"a": 3.565, "c": 7.191}, "sites": [["Mn", "1a", 0, 0, 0], ["Ni", "1c", 0.5, 0.5, 0], ["Ni", "4i", 0, 0.5, 0.2443], ["Sb", "1d", 0.5, 0.5, 0.5]], "relaxed_in": "r²SCAN", "starting_structure": "a calculated one from the Alexandria database"}, "values": {"filled_shells": {"Mn 3d": {"electrons_per_atom": 5.7, "centre_eV": -2.69, "lower_mark_eV": -4.5, "upper_mark_eV": -0.7}, "Ni 3d": {"electrons_per_atom": 8.9, "centre_eV": -1.99, "lower_mark_eV": -3.8, "upper_mark_eV": -0.7}, "Sb 5s": {"electrons_per_atom": 1.7, "centre_eV": -10.25, "lower_mark_eV": -11.8, "upper_mark_eV": -4.3}, "Sb 5p": {"electrons_per_atom": 3.6, "centre_eV": -4.27, "lower_mark_eV": -6.6, "upper_mark_eV": -1.4}}, "states_at_the_fermi_level_per_eV_per_atom": 0.63, "mean_states_per_eV_per_atom_in_ranges_from_the_fermi_level": {"−1.5 to 0 eV": 1.9, "−0.3 to 0 eV": 0.58, "0 to 0.3 eV": 0.53, "0 to 1.5 eV": 0.5}, "shares_at_the_fermi_level_percent": {"Ni 3d": 78, "Sb 5p": 7, "Mn 3d": 5, "Sb 5s": 1, "the rest": 9}, "states_at_the_fermi_level_per_eV_per_atom_of_its_element": {"Mn 3d": 0.23, "Ni 3d": 0.68, "Sb 5s": 0.039, "Sb 5p": 0.31}}, "ground_state": {"method": "r²SCAN", "program": "our DFT code", "energy_above_hull_meV_per_atom": 98, "magnetic_order": "ferromagnetic"}, "notes_on_the_results": {"notes": ["Within 1.5 eV of the Fermi level the density of states, per eV and atom and averaged over about 0.1 eV, is highest (2.95) at −1.40 eV. It stays above half of that from −2.93 to −0.53 eV, which reaches beyond those 1.5 eV. Within 1.5 eV of the Fermi level it is lowest (0.37) at +0.35 eV."]}, "run_times": {"this_property": ["Our DFT code, r²SCAN single point with density of states (7 atoms, 500 k-points, 2,916-point k-mesh for the density of states, spin-polarised): 29 s on 16 vCPUs (AMD EPYC)."]}}